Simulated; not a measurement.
{"formula": "ZnInVF6", "space_group": "C2", "property": "effective masses", "method": {"name": "r²SCAN+U without spin–orbit coupling or phonons, as the bare bands' conductivity masses, averaged over each edge's carriers at 300 K", "program": "The DFT code and BoltzTraP2 26.3.1"}, "notes": ["A carrier's mass is the harmonic mean over directions.", "The distance to the next band is the least at one k-point, among the states within 0.1 eV of the edge.", "A density-of-states mass is that of one band with both spins which would hold as many carriers.", "Spin–orbit coupling on its heavy atoms can change the masses markedly.", "The moments are held in their order, which a real crystal may have lost at 300 K. Another order, even of nearly the same energy, can halve or double a heavy mass.", "Values are capped at 50 mₑ. A heavier mass is only rough, and the interpolation's noise can make it far too light.", "These masses can depend strongly on the U, and with the same U two codes differed by a quarter in one of our tests. Real carriers in such a crystal may hop as small polarons, which are left out.", "Coordinates of k are in the reciprocal axes of the conventional cell.", "The remaining notes are on the crystal's structure and ground state.", "In our tests on five chlorides and bromides, the gap in r²SCAN with a U was up to 1.5 eV too narrow. We have tested no fluoride, whose gap may be several eV too narrow.", "r²SCAN+U can choose the wrong magnetic order, or give one to a crystal that really has none.", "With a U, an order of the d orbitals can distort a crystal far more than it really does."], "caution": "Some of these results are doubtful; see the notes after them.", "structure": {"cell": {"a": 5.393, "b": 9.181, "c": 5.9, "beta": 90.64}, "sites": [["Zn", "2a", 0, 0, 0], ["In", "2b", 0, 0.6768, 0.5], ["V", "2a", 0, 0.3373, 0], ["F", "4c", 0.1194, 0.1741, 0.1834], ["F", "4c", 0.182, 0.4732, 0.1853], ["F", "4c", 0.1958, 0.8531, 0.184]], "relaxed_in": "r²SCAN+U (U = 1 eV on V)", "starting_structure": "a calculated one from the Alexandria database"}, "values": {"electron_mass_mₑ": 23, "electron_masses_by_direction_mₑ": {"at 5° from [101]": 10, "along b": "over 50", "at 10° from [10−1]": "over 50"}, "electron_density_of_states_mass_mₑ": 10, "effective_density_of_conduction_states_at_300_K_per_cm3": 8.1e+20, "conduction_bottom_at": "zone-boundary point k = (0, 1, 0.5)", "distance_to_the_next_conduction_band_of_its_spin_eV": 1.66, "distance_to_the_conduction_bottom_of_the_other_spin_eV": 1.3, "hole_mass_mₑ": 5.2, "hole_masses_by_direction_mₑ": {"at 5° from [10−1]": 2.6, "along b": 6.8, "at 10° from [101]": 21}, "hole_density_of_states_mass_mₑ": 4.4, "effective_density_of_valence_states_at_300_K_per_cm3": 2.3e+20, "valence_top_at": "zone-boundary point k = (0, 1, 0.5)", "distance_to_the_next_valence_band_of_its_spin_eV": 0.12, "distance_to_the_valence_top_of_the_other_spin_eV": 0.53}, "ground_state": {"method": "r²SCAN+U", "program": "dft", "energy_above_hull_meV_per_atom": 49, "magnetic_order": "ferromagnetic", "kind_of_order_is_decided_in_this_method": false}, "notes_on_the_results": {"notes": ["Electrons, whose edge lies at the zone-boundary point k = (0, 1, 0.5): 10.2 mₑ at 5° from [101], 60 along b and 74 at 10° from [10−1], with a harmonic mean of 23.5. Their density-of-states mass, that of one band with both spins which would hold as many carriers as all their valleys do, is 10.1 mₑ. At the edge's own wavevector, the next band of its spin lies 1.83 eV higher. Among the states within 0.1 eV of the edge, that vertical distance falls to about 1.66 eV. The other spin's edge lies about 1.30 eV higher.", "The gap of these bands, 1.66 eV, is well under HSE06's, 3.23, but HSE06 can overstate the gaps of such compounds, so either may be the nearer.", "The remaining notes are on the crystal's structure and ground state.", "The crystal's relaxation began in space group P312 with 9 atoms in the primitive cell, and didn't keep that symmetry.", "The magnetic order is undecided, since the lowest states are too close to rank with confidence.", "The gap depends on the order: in r²SCAN+U and on the same k-points, another state, with opposed spins and no net moment, has a gap that is 0.13 eV wider."], "on_the_method": {"known_error": "We have no test on magnets or on bands as narrow as its electrons' and holes', whose masses depend strongly on the functional and the U, and whose real carriers often hop as small polarons."}}, "run_times": {"this_property": ["r²SCAN+U single point with band energies, 4 runs (9 atoms, 256 k-points, spin-polarised): from 26 s (bands at 107 k-points) to 37 s (bands at 290 k-points) on 16 vCPUs (AMD EPYC), summing to 2.1 min.", "BoltzTraP2, band interpolation and Boltzmann transport (9 atoms, 3 bands, 365 irreducible k-points): 4 s on 4 vCPUs (Intel Xeon).", "Together these used 34 vCPU-minutes."]}}